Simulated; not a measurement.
{"formula": "Sr2HfO4", "space_group": "I4/mmm", "property": "lattice thermal conductivity", "of": {"temperature_K": 300}, "method": {"name": "harmonic phonons by finite displacements in r²SCAN", "program": "Our DFT code for the forces and phonopy 4.13 for the interpolation, with our own scripts for the force constants and sums", "known_error": "In our tests of r²SCAN, 11 of 136 crystals with a measured structure had an imaginary mode, and in 7 crystals whose lowest mode was at 20i to 73i cm⁻¹, VASP's lay within 9 cm⁻¹ of it."}, "notes": ["Wavevectors q are in the reciprocal axes of the conventional cell.", "The values leave out spin–orbit coupling.", "The remaining notes are on the crystal's structure and ground state.", "The gap in r²SCAN is typically 20 to 30% too narrow, by our tests."], "caution": "The crystal's structure or ground state is in some doubt; see the notes after the results.", "structure": {"cell": {"a": 4.09, "c": 12.745}, "sites": [["Sr", "4e", 0, 0, 0.3526], ["Hf", "2a", 0, 0, 0], ["O", "4c", 0, 0.5, 0], ["O", "4e", 0, 0, 0.1643]], "relaxed_in": "r²SCAN", "starting_structure": "a calculated one from the Materials Project"}, "values": {"conductivity_W_per_m_K": null}, "ground_state": {"method": "r²SCAN", "program": "our DFT code", "energy_above_hull_meV_per_atom": 25, "magnetic_order": "none"}, "notes_on_the_results": {"notes": ["No conductivity was calculated, since the Boltzmann equation needs every phonon to be real.", "There are imaginary modes at 5 of the 10 wavevectors that were calculated. The lowest calculated mode is 116i cm⁻¹ at q = (1/2, 1/2, 0). It has 86% of its kinetic energy on O and 14% on Sr. O moves furthest. So the crystal would distort at 0 K, unless zero-point motion prevents it. Heat can make such a structure stable, which harmonic phonons can't show.", "The remaining notes are on the crystal's structure and ground state.", "Another structure of this formula, one from the Materials Project in space group P4_2/ncm, lies 13 meV per atom below the crystal."]}, "run_times": {"this_property": ["Our DFT code, r²SCAN single point, 25 runs: from 6 s (7 atoms, 128 k-points) to 26 s (14 atoms, 64 k-points) on 4 vCPUs (AMD EPYC), summing to 7.6 min.", "Our DFT code, r²SCAN single point, 24 runs (28 atoms, 32 k-points): 8 to 22 s each on 16 vCPUs (AMD EPYC), summing to 6.5 min.", "Our DFT code, r²SCAN DFPT permittivity and Born charges with their ground state (7 atoms, 100 k-points, further k-points of its own for the field's response): 16 s on 4 vCPUs (AMD EPYC).", "phonopy, phonon spectrum and thermal properties from given force constants (7 atoms): 3 s on 4 vCPUs (AMD EPYC).", "phonopy, phonon density of states from given force constants (7 atoms): 3 s on 4 vCPUs (AMD EPYC).", "Together these used 2.3 vCPU-hours."]}}